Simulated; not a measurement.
{"formula": "La2NiGa10", "space_group": "I4/mmm", "property": "barrier to an atom's migration", "of": {"atom": "Ga", "mechanism": "interstitial", "path": "the easiest"}, "method": {"name": "r²SCAN in a supercell, on paths from nudged elastic bands in the learned potential PET-MAD", "program": "The DFT code, with UPET 0.3.1 and ASE 3.30 for the paths", "known_error": ""}, "notes": ["The barrier is the least energy, above the lowest form of one isolated interstitial, at which the hops that were found join into an endless path. The energy to make the interstitial, its binding to other defects, and zero-point motion are left out.", "The supercell has 117 atoms and repeats every 13.0 Å, with the crystal's lattice held. The interstitial is neutral, since the crystal is a metal.", "The potential's own figures, the hops' lengths and the size corrections come from structures that the learned potential PET-MAD relaxed and DFT didn't. The potential was trained on r²SCAN.", "Each energy has its own size correction, for the strain between the defect and its periodic copies, which the potential finds in a cell of 234 atoms.", "The search follows a limited number of forms and hops, and can miss a lower path.", "Fixed settings of the search for hops, unless a run says otherwise: BFGS relaxes the defect's forms to 0.015 eV/Å or for 150 steps, whichever comes first. Each hop is first relaxed halfway along, in up to 5 of the roomiest ways past the atoms in between. Only hops that may bear on a barrier, and a few more, get a band, by one of those ways. Another way gets one only if its middle lies below that band's top, so a lower way can be missed. A band starts with 5 to 9 images between its ends, and has springs of 1 eV/Å² and the improved tangent. FIRE moves it to 0.3 eV/Å or for 25 steps, and then, with its top image climbing and looser limits for the others, to 0.04 eV/Å or for 80 steps. A band that passes a resting place is split there. A top image that hasn't settled is then moved on its own, by BFGS. A hop is given up if its ends relax to other places, if over 0.12 eV/Å is left on its top image, or if an atom jumps over 2.2 Å between images. In a larger cell BFGS relaxes each form and saddle to 0.01 eV/Å or for 110 steps, with a saddle kept from moving along its unstable mode, or along its band if none is found. It counts as lost there if its fastest atom's distance to one of its 4 nearest neighbours changes by over 0.3 Å. Any band still running 120 minutes into the search is stopped, and so is any relaxation at 180 minutes.", "Fixed settings of the denser bands in PET-MAD: up to 12 hops that still have no saddle, and may decide the easiest path or the barrier that was asked for, get such bands from two starts, and keep the lower. Those have 7 to 35 images between their ends, whatever number the run has set, and springs of 5 eV/Å². FIRE moves them whole for up to 250 steps, and only then do their top images climb, by BFGS. They are given up 220 minutes into the search, and in this potential the search's other two limits on time are 180 minutes longer than usual.", "Fixed settings of DFT's correction of a hop: it takes up to 10 quasi-Newton steps, which start from the potential's force constants and move no atom over 0.2 Å. They end once the next is predicted to change the energy by under 0.02 eV, or 0.06 after the last that is allowed, and that change is added. A saddle whose first forces reach 0.15 eV/Å (rms) is also tested by a step off it, if any step is left."], "caution": "Some of these results are doubtful; see the notes after them.", "values": {"barrier_eV": 0.64, "path_crosses_the_crystal": "in the ab plane", "hops_calculated_in_DFT": [{"between": "form A and form A", "atoms_move_by_Å": [2.68, 2.34], "saddle_above_the_lowest_form_eV": 0.64}, {"between": "form B and form B", "atoms_move_by_Å": [2.52, 2.05], "saddle_above_the_lowest_form_eV": 0.85}], "neighbours_of_the_atom_that_moves_farthest": {"at_the_limiting_saddle": "5 Ga at 2.34 to 2.58 Å and 2 Ni at 2.55 Å", "nearest_other_atom_there": "Ga at 3.12 Å", "nearest_Ga_when_it_is_on_its_lattice_site": "3 at 2.52 to 2.60 Å"}, "size_correction_in_the_barrier_eV": -0.03, "by_the_learned_potential_alone": {"barrier_eV": 0.58, "energies_along_the_limiting_hop_without_size_correction_eV": [0.0, 0.15, 0.46, 0.61, 0.37, 0.08, 0.0], "limiting_hop_bows_by_Å": 0.1}}, "structure": {"cell": {"a": 4.342, "c": 26.095}, "sites": [["La", "4e", 0, 0, 0.1428], ["Ni", "2a", 0, 0, 0], ["Ga", "4d", 0, 0.5, 0.25], ["Ga", "4e", 0, 0, 0.3036], ["Ga", "4e", 0, 0, 0.397], ["Ga", "8g", 0, 0.5, 0.0484]], "relaxed_in": "r²SCAN", "starting_structure": "a calculated one from the Materials Project"}, "ground_state": {"method": "r²SCAN", "program": "dft", "energy_above_hull_meV_per_atom": 0, "magnetic_order": "none"}, "notes_on_the_results": {"notes": ["As the potential relaxes it, without DFT, the interstitial can rest in several forms. Form A is at (0.00, 0.02, 0.50), with 10 Ga at 2.59 to 2.77 Å and 4 Ni at 2.89 to 3.28 Å. Form B, which is 0.57 eV higher, is at (0.02, 0.05, 0.08), with 1 Ni at 2.27 Å and 5 Ga at 2.46 to 2.81 Å (1 atom of La has moved 1.0 Å).", "As the potential relaxes it, form A has equivalent places 0.4 Å apart, which the search counts as one. No saddle was sought for the step between them, so if the path needs that step, the barrier may be higher.", "On the potential's interstitial and saddle, r²SCAN found forces of 0.06 eV/Å (rms). Relaxing them in r²SCAN moved atoms by up to 0.06 Å. That took 1 step for the interstitial and 1 step for the saddle.", "Of 12 candidate hops, the potential has a finished band for 4. The search dropped 2 of the 12 beforehand, for lying over about 5 eV halfway or for sliding to another resting place. Those with no finished band include one from form A to form B, in which 2 atoms move, by 2.34 and 2.19 Å, whose roughly relaxed middle lies at 0.93 eV.", "Joining hops into one network in all three directions takes 2.26 eV without a size correction, by a calculation that rests partly on structures which only the potential relaxed.", "In the supercell the potential has 0.61 eV for the saddle that limits its own easiest path, and on the same structures, with no atom moved, a second potential, PET-OMat, has 0.67 eV."]}, "run_times": {"this_property": ["The learned potential PET-MAD, relaxations and nudged elastic bands for an interstitial's hops, then single points of the smaller cell in PET-OMat (118 atoms, at least 4 paths, minima and saddles relaxed again with 235 atoms): 15 min on 16 vCPUs (Intel Xeon).", "The learned potential PET-MAD, finite-difference Hessian to precondition DFT's steps, 3 runs (118 atoms): 2.5 to 2.6 min each on 4 vCPUs (AMD EPYC), summing to 7.8 min.", "r²SCAN single point, 7 runs (118 atoms, 32 k-points): 3.3 to 6.5 min each on 16 vCPUs (AMD EPYC), summing to 37 min.", "Together these used 14 vCPU-hours."]}}